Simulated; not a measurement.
{"formula": "SrZn2Sn2", "space_group": "P2_1/m", "property": "Seebeck coefficient against doping and temperature", "of": {"carriers": "electrons"}, "method": {"name": "Boltzmann equation at a constant relaxation time, on r²SCAN's bands with spin–orbit coupling", "program": "The DFT code and BoltzTraP2 26.3.1", "known_error": "In our tests on six undoped semimetals at 300 K, it had the wrong sign in four, and missed the measured coefficients by 9 to 177 μV/K. In later tests with the DFT code on ScAs and WSi₂, whose bands overlap by over 1 eV, it had the right signs, and missed their small coefficients by up to 7 μV/K. Our only test on a doped crystal whose bands overlap by over 0.1 eV in r²SCAN was Cu₃SbSe₄, which is really a semiconductor, and there it missed measured coefficients by up to 340 μV/K."}, "notes": ["Each mass is that of one parabolic band with as many electrons and the same conductivity or Seebeck coefficient. Those are of the electrons alone, and count the undoped crystal's own among them.", "While one sign of carrier conducts, the coefficient depends on how the relaxation time changes with energy, and not on its length. The second set of values has scattering in proportion to the density of states, which in doped crystals missed measurements by more, nearly always falling short, and sometimes had the wrong sign. Among undoped semimetals it had the measured sign in CoSi, NbP, NbAs, TaAs and ScAs, but on r²SCAN's bands not in Fe₂VAl.", "Doping only moves the Fermi level in the static crystal's bands, which is crude at 10²¹ per cm³. Phonon drag and polarons are left out, and whether the crystal can be so doped or so heated isn't calculated."], "caution": "Some of these results are doubtful; see the notes after them.", "values": {"seebeck_coefficient_microvolt_per_K": null}, "structure": {"cell": {"a": 4.684, "b": 4.593, "c": 11.295, "beta": 90.91}, "sites": [["Sr", "2e", 0.2346, 0.25, 0.2456], ["Zn", "2e", 0.2486, 0.25, 0.6377], ["Zn", "2e", 0.7874, 0.25, 0.9987], ["Sn", "2e", 0.2871, 0.25, 0.8697], ["Sn", "2e", 0.7458, 0.25, 0.5017]], "relaxed_in": "r²SCAN", "starting_structure": "a calculated one from the Materials Project"}, "ground_state": {"method": "r²SCAN", "program": "dft", "energy_above_hull_meV_per_atom": 0, "magnetic_order": "none"}, "notes_on_the_results": {"notes": ["The interpolation misses further points by about 26 meV, which is more than our check allows. So the figures are only a guide, and aren't counted as this crystal's values.", "The undoped crystal's own electrons and holes change the coefficient by 10 μV/K or more up to 10²¹ per cm³ at 300 K, up to 10²¹ at 600 K and up to 10²¹ at 900 K, and the second set's often at heavier doping and lower temperature too. Those values hang on the overlap, and on giving electrons and holes the same relaxation time. r²SCAN can close a real gap.", "The bands have an overlap of 0.97 eV, against an overlap of 0.98 eV without spin–orbit coupling. A narrow gap or an overlap can change much with the method, and these results with it.", "Within 0.3 eV of their bottom, the conduction bands have minima at a point near k = (0, 0.46, 0.25) (4 valleys), at a point near k = (0.07, 0.39, 0.08) (4 valleys, 0.01 eV higher), at a point near k = (0.1, 0.31, 0.39) (4 valleys, 0.06 eV higher), at a point near k = (0.44, 0, 0.06) (2 valleys, 0.12 eV higher) and further off at other points. Here k is in the reciprocal axes of the conventional cell. Valleys with a barrier of under 15 meV between them count as one.", "BoltzTraP2 interpolated the bands from 723 k-points that symmetry leaves distinct, and misses further points in and around the overlap by about 26 meV.", "If the real crystal has a gap, even HSE06 may leave it too narrow or closed, since the structure was relaxed without one, which can move the bonds that set it.", "The undoped values hang on the overlap, and the coefficient above all on the assumption that electrons and holes have the same relaxation time.", "The values without an axis are for grains of all orientations side by side. In so low a symmetry the axes are the conductivity's principal ones, which are found anew at each doping and temperature. It can conduct under 5% as well along the third as it does at best, so the coefficient there is of little use, and a few carriers of the other sign can set it.", "The highest power factor is sought among the dopings of 10¹⁷ to 10²¹ per cm³ that give the coefficient the carriers' own sign, and leave the Fermi level within 0.5 eV of the overlap. At 300, 600 and 900 K it is still rising at one of those limits. At 300, 600 and 900 K its coefficient is under 100 μV/K in size, so the carriers' own conduction of heat would leave a poor thermoelectric."]}, "run_times": {"this_property": ["r²SCAN+SOC single point with band energies, 4 runs (10 atoms, 210 k-points): from 43 s (bands at 52 k-points) to 2.1 min (bands at 284 k-points) on 16 vCPUs (AMD EPYC), summing to 6.0 min.", "BoltzTraP2, band interpolation and Boltzmann transport (10 atoms, 12 bands, 723 irreducible k-points): 32 s on 4 vCPUs (Intel Xeon).", "BoltzTraP2, band interpolation and search for valleys (10 atoms, 12 bands, 723 irreducible k-points): 26 s on 4 vCPUs (Intel Xeon).", "Together these used 99 vCPU-minutes."]}}